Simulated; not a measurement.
{"formula": "K2ZrWN4", "space_group": "I-4", "property": "effective masses", "method": {"name": "r²SCAN without spin–orbit coupling or phonons, as the bare bands' conductivity masses, averaged over each edge's carriers at 300 K", "program": "The DFT code and BoltzTraP2 26.3.1", "known_error": "In our tests against HSE06 with spin–orbit coupling, r²SCAN's mean masses were 8% off for the electrons of 12 semiconductors and 13% off for the holes of nine, which were mostly too light."}, "notes": ["A carrier's mass is the harmonic mean over directions.", "The distance to the next band is the least at one k-point, among the states within 0.1 eV of the edge.", "Coordinates of k are in the reciprocal axes of the conventional cell.", "The remaining notes are on the crystal's structure and ground state.", "The gap in r²SCAN is typically 20 to 30% too narrow, by our tests."], "values": {"electron_mass_mₑ": 0.96, "electron_masses_by_direction_mₑ": {"in the ab plane": 0.77, "along c": 1.9}, "electron_density_of_states_mass_mₑ": 1.5, "effective_density_of_conduction_states_at_300_K_per_cm3": 4.8e+19, "conduction_bottom_at": "near k = (0, 0, 0.4)", "distance_to_the_next_conduction_band_eV": 0.46, "hole_mass_mₑ": 1.4, "hole_masses_by_direction_mₑ": {"in the ab plane": 1.2, "along c": 2.4}, "hole_density_of_states_mass_mₑ": 2.5, "effective_density_of_valence_states_at_300_K_per_cm3": 1e+20, "valence_top_at": "Γ", "distance_to_the_next_valence_band_eV": 0.0}, "structure": {"cell": {"a": 5.867, "c": 8.661}, "sites": [["K", "2a", 0, 0, 0], ["K", "2c", 0, 0.5, 0.25], ["Zr", "2b", 0, 0, 0.5], ["W", "2d", 0, 0.5, 0.75], ["N", "8g", 0.1212, 0.2665, 0.6296]], "relaxed_in": "r²SCAN", "starting_structure": "a calculated one from the Open Quantum Materials Database"}, "ground_state": {"method": "r²SCAN", "program": "dft", "energy_above_hull_meV_per_atom": 0, "magnetic_order": "none"}, "notes_on_the_results": {"notes": ["Two bands meet at the valence top, to within 5 meV."]}, "run_times": {"this_property": ["r²SCAN single point with band energies, 3 runs (8 atoms, 4×4×4 k-mesh): from 6 s (bands at 1 k-point) to 11 s (bands at 52 k-points) on 4 vCPUs (AMD EPYC), summing to 27 s.", "r²SCAN single point with band energies, 4 runs (8 atoms, 4×4×4 k-mesh): from 7 s (bands at 255 k-points) to 11 s (bands at 320 k-points) on 16 vCPUs, summing to 35 s.", "BoltzTraP2, band interpolation and Boltzmann transport (8 atoms, 5 bands, 604 irreducible k-points): 26 s on 4 vCPUs (Intel Xeon).", "Together these used 13 vCPU-minutes."]}}